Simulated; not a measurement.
{"formula": "TiAg2", "space_group": "P6/mmm", "property": "plasma frequency and Fermi velocity", "method": {"name": "r²SCAN", "program": "The DFT code and BoltzTraP2 26.3.1", "known_error": "In our tests on 28 metals, its plasma frequencies missed the measured ones by 13% in the median and were mostly too high, most of all in the magnets Fe and FeSn, at 1.7 and 2.6 times the measured."}, "notes": ["BoltzTraP2 interpolated the bands from 312 irreducible k-points. The sums over the Fermi surface are at 300 K, without spin–orbit coupling. The plasma frequency is Drude's, unscreened. All electrons are taken to have one mean free path λ, which isn't calculated. Correlations that make electrons heavier are left out."], "caution": "The crystal's structure or ground state is in some doubt; see the notes after the results.", "structure": {"cell": {"a": 4.659, "c": 2.703}, "sites": [["Ti", "1a", 0, 0, 0], ["Ag", "2d", "1/3", "2/3", 0.5]], "relaxed_in": "r²SCAN", "starting_structure": "a guess, made by putting other elements into a known structure and scaling its cell"}, "values": {"plasma_frequency_eV": 4.78, "rms_fermi_velocity_1e5_m_per_s": 4.47, "resistivity_times_mean_free_path_1e-16_ohm_m2": 9.91, "lowest_plasma_frequency_eV": 4.23, "highest_plasma_frequency_eV": 5.72, "resistivity_times_mean_free_path_along_best_axis_1e-16_ohm_m2": 7.16, "resistivity_times_mean_free_path_along_worst_axis_1e-16_ohm_m2": 12.2}, "ground_state": {"method": "r²SCAN", "program": "dft", "energy_above_hull_meV_per_atom": 151, "magnetic_order": "none"}, "notes_on_the_results": {"notes": ["The plasma frequency is 4.23 eV in the ab plane and 5.72 along c, with a root mean square of 4.78. On their own k-mesh, these sums have 0.74 states per eV and atom at the Fermi level.", "The resistivity times λ is 12.2 × 10⁻¹⁶ Ω m² in the ab plane and 7.16 along c, with a harmonic mean of 9.91.", "The remaining notes are on the crystal's structure and ground state.", "Another structure of this formula, one from Alexandria in space group P4/nmm, lies 140 meV per atom below the crystal."]}, "run_times": {"this_property": ["r²SCAN single point with band energies, 3 runs (3 atoms, 1,215 k-points): from 8 s (bands at 126 k-points) to 11 s (bands at 320 k-points) on 4 vCPUs (Intel Xeon), summing to 28 s.", "BoltzTraP2, band interpolation and Boltzmann transport, 2 runs (3 atoms, 3 bands): 5 s (126 irreducible k-points) and 6 s (312 irreducible k-points) on 4 vCPUs (AMD EPYC).", "Together these used 2.6 vCPU-minutes."]}}